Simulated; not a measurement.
{"formula": "CsGdHgSe3", "space_group": "Cmcm", "property": "orbital make-up of the electronic states", "method": {"name": "r²SCAN+rVV10, with Löwdin's projections of the states", "program": "our DFT code", "known_error": "In our tests on 61 crystals, our DFT code and VASP agreed within 0.05 eV on a centre and 1 point on a share nine times in ten, but another choice of orbitals often changes a share by 10 to 60% of itself, and typically moves a centre by 0.1 eV, or by 0.3 for an early metal's d and 0.7 for a metal's p."}, "notes": ["Our DFT code projects the states on free atoms' orbitals, made orthogonal by Löwdin's method, and our own script averages over energy, so counts and shares are approximate.", "A shell's centre is the mean energy of the middle 80% of its filled states, over all its element's atoms, and its marks are the means around their 10% and 90% points. Its count includes its share of the bonds, so a formally empty shell has one too.", "r²SCAN puts Gd's filled 4f states about 3 eV too high, and its empty ones too low.", "Energies are from the valence-band top, and states are counted down to −12 eV, or −17 for Cs 5p, Gd 5d, Hg 5d and Se 4p. A shell may have gaps between its marks, so its centre is a mean and needn't be a level. Weight in a distant band can pull a mark far out, and the centre too.", "The shares of the highest filled and the lowest empty state are means over any states that are degenerate with them. Those within 0.3 eV can differ, since a flatter band nearby can outweigh that state.", "The empty d shell of Cs isn't projected on, so the other atoms' shares take in part of that weight.", "The d shell of Gd is wide enough to take in part of the neighbours' states, so its weight in the filled states can be too high.", "These states are calculated without spin–orbit coupling, which would split Cs 5p, Gd 4f, Hg 5d and Se 4p.", "The remaining notes are on the crystal's structure and ground state.", "The gap in r²SCAN+rVV10 is typically 20 to 30% too narrow, by our tests.", "r²SCAN+rVV10 can choose the wrong magnetic order, or give one to a crystal that really has none."], "caution": "Some of these results are doubtful; see the notes after them.", "structure": {"cell": {"a": 4.27, "b": 15.812, "c": 11.096}, "sites": [["Cs", "4c", 0, 0.2564, 0.25], ["Gd", "4a", 0, 0, 0], ["Hg", "4c", 0, 0.5479, 0.25], ["Se", "4c", 0, 0.9395, 0.25], ["Se", "8f", 0, 0.3768, 0.5421]], "relaxed_in": "r²SCAN+rVV10", "starting_structure": "a measured one from the Crystallography Open Database"}, "values": {"filled_shells": {"Cs 5p": {"electrons_per_atom": 6.0, "centre_eV": -8.04, "lower_mark_eV": -8.3, "upper_mark_eV": -7.7}, "Gd 5d": {"electrons_per_atom": 1.9, "centre_eV": null, "lower_mark_eV": null, "upper_mark_eV": -1.1}, "Gd 4f": {"electrons_per_atom": 7.1, "centre_eV": -4.59, "lower_mark_eV": -4.7, "upper_mark_eV": -4.5}, "Hg 5d": {"electrons_per_atom": 9.9, "centre_eV": -6.66, "lower_mark_eV": -6.9, "upper_mark_eV": -5.8}, "Se 4p": {"electrons_per_atom": 4.8, "centre_eV": -1.68, "lower_mark_eV": -4.1, "upper_mark_eV": -0.5}}, "shares_within_0.3_eV_of_the_valence_band_top_percent": {"Se 4p": 90, "Hg 5d": 4, "Gd 4f": 3, "Gd 5d": 2, "the rest": 2}, "shares_within_0.3_eV_of_the_conduction_band_bottom_percent": {"Se 4p": 31, "Gd 5d": 3, "Gd 4f": 2, "the rest": 63}, "shares_of_the_highest_filled_state_percent": {"Se 4p": 91, "Hg 5d": 4, "Gd 4f": 4, "the rest": 1}, "shares_of_the_lowest_empty_state_percent": {"Se 4p": 27, "Gd 5d": 3, "the rest": 69}}, "ground_state": {"method": "r²SCAN+rVV10", "program": "our DFT code", "energy_above_hull_meV_per_atom": 0, "magnetic_order": "antiferromagnetic"}, "notes_on_the_results": {"notes": ["Part of Gd 5d lies far down, among the s bands, which pull its lower mark down to −11.3 eV, and can pull its centre too, which comes out at −3.05 eV, so neither is given as a value.", "The highest energy at which Cs 5p holds most of the states is −7.75 eV, and the next band begins 0.85 eV above that.", "The rest of the states lies in shells that aren't named, such as most elements' outer s, or in no orbital, as between the atoms. At the conduction-band bottom it is so large that the named shells are a poor description. Most metals' empty p shells aren't projected on, so their neighbours' counts and shares take in part of that weight."]}, "run_times": {"this_property": ["Our DFT code, r²SCAN+rVV10 single point with density of states (24 atoms, 36 k-points, 245-point k-mesh for the density of states, spin-polarised): 2.9 min on 16 vCPUs (AMD EPYC)."]}}